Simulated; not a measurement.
{"formula": "Rb2NaSrCl5", "space_group": "Cmc2_1", "property": "effective masses", "method": {"name": "r²SCAN+rVV10 without spin–orbit coupling or phonons, as the bare bands' conductivity masses, averaged over each edge's carriers at 300 K", "program": "The DFT code and BoltzTraP2 26.3.1", "known_error": "We have no test on bands as narrow as its holes', whose masses depend strongly on the functional, and whose real carriers often hop as small polarons, while in our tests the electrons' masses of 12 semiconductors were 8% off HSE06's."}, "notes": ["A carrier's mass is the harmonic mean over directions.", "The distance to the next band is the least at one k-point, among the states within 0.1 eV of the edge.", "A density-of-states mass gives the effective density of states at 300 K, and can lie under the conductivity mass where a band isn't parabolic.", "Values are capped at 50 mₑ. A heavier mass is only rough, and the interpolation's noise can make it far too light.", "The remaining notes are on the crystal's structure and ground state.", "The gap of a halide in r²SCAN+rVV10 is typically 25 to 35% too narrow, by our tests."], "structure": {"cell": {"a": 4.428, "b": 18.71, "c": 13.029}, "sites": [["Rb", "4a", 0, 0.1083, 0], ["Rb", "4a", 0, 0.1253, 0.3985], ["Na", "4a", 0, 0.4881, 0.2203], ["Sr", "4a", 0, 0.2128, 0.6885], ["Cl", "4a", 0, 0.063, 0.6456], ["Cl", "4a", 0, 0.2817, 0.0432], ["Cl", "4a", 0, 0.3026, 0.3312], ["Cl", "4a", 0, 0.3662, 0.695], ["Cl", "4a", 0, 0.5012, 0.4201]], "relaxed_in": "r²SCAN+rVV10", "starting_structure": "a calculated one from the Alexandria database"}, "values": {"electron_mass_mₑ": 0.45, "electron_masses_by_direction_mₑ": {"along a": 0.41, "along c": 0.46, "along b": 0.48}, "electron_density_of_states_mass_mₑ": 0.44, "effective_density_of_conduction_states_at_300_K_per_cm3": 7.3e+18, "conduction_bottom_at": "Γ", "distance_to_the_next_conduction_band_eV": 0.25, "hole_mass_mₑ": 17, "hole_masses_by_direction_mₑ": {"along c": 12, "along a": 13, "along b": "over 50"}, "hole_density_of_states_mass_mₑ": 12, "effective_density_of_valence_states_at_300_K_per_cm3": 9.8e+20, "valence_top_at": "Γ", "distance_to_the_next_valence_band_eV": 0.0}, "ground_state": {"method": "r²SCAN+rVV10", "program": "dft", "energy_above_hull_meV_per_atom": 41, "magnetic_order": "none"}, "notes_on_the_results": {"notes": ["Holes, whose edge lies at Γ: 11.8 mₑ along c, 12.7 along a and 110 along b, with a harmonic mean of 17.4. Their density-of-states mass, with all bands and valleys, is 11.5 mₑ. At the edge's own wavevector, the next band lies 0.05 eV lower. Among the states within 0.1 eV of the edge, that vertical distance falls to zero."]}, "run_times": {"this_property": ["r²SCAN+rVV10 single point with band energies, 5 runs (18 atoms, 20 k-points): from 8 s (bands at 28 k-points) to 92 s (bands at 320 k-points) on 16 vCPUs, summing to 4.0 min.", "BoltzTraP2, band interpolation and Boltzmann transport (18 atoms, 9 bands, 189 irreducible k-points): 3 s on 4 vCPUs (AMD EPYC).", "Together these used 64 vCPU-minutes."]}}